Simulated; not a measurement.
{"formula": "HfVPt6", "space_group": "P4/mmm", "property": "electric field gradients and quadrupole couplings", "method": {"name": "r²SCAN", "program": "dft", "known_error": "These runs use the DFT code's usual PAW data, as the ground state did."}, "notes": ["The gradients are for atoms at rest. Vzz is the tensor's principal value of largest size. A coupling is the size of eQVzz/h, for the isotope's tabulated quadrupole moment Q (Stone, IAEA, INDC(NDS)-0833, 2021). A site's number counts its element's sites in the structure's order.", "Spin–orbit coupling is left out, which can move the gradients at and beside Hf and Pt. In our tests it moved some heavy elements' by next to nothing, and Bi's in Bi₂Se₃ by over half.", "The gradients are those of the magnetic state, whose order, uneven filling of the orbitals or slight distortion can give a site a gradient or an asymmetry that the structure's symmetry forbids. Where it makes a site's atoms differ, the largest is given. An NQR line leaves out the hyperfine field of that order, which would split it.", "The remaining notes are on the crystal's structure and ground state.", "r²SCAN can give a metal moments that are too large, or that the real one lacks, and can choose the wrong order."], "caution": "Some of these results are doubtful; see the notes after them.", "structure": {"cell": {"a": 3.959, "c": 7.91}, "sites": [["Hf", "1a", 0, 0, 0], ["V", "1b", 0, 0, 0.5], ["Pt", "1c", 0.5, 0.5, 0], ["Pt", "1d", 0.5, 0.5, 0.5], ["Pt", "4i", 0, 0.5, 0.2551]], "relaxed_in": "r²SCAN", "starting_structure": "a calculated one from the Alexandria database"}, "values": {"sites": {"Hf": {"Vzz_1e21_V_per_m2": -0.92, "asymmetry": 0.0, "isotope": "177Hf", "quadrupole_coupling_size_MHz": 75.0, "highest_NQR_line_MHz": 16.1}, "V": {"Vzz_1e21_V_per_m2": 0.69, "asymmetry": 0.0, "isotope": "51V", "quadrupole_coupling_size_MHz": 0.869, "highest_NQR_line_MHz": 0.186}, "Pt1": {"Vzz_1e21_V_per_m2": -9.26, "asymmetry": 0.0, "Vzz_axis": "along c"}, "Pt2": {"Vzz_1e21_V_per_m2": -2.79, "asymmetry": 0.0, "Vzz_axis": "along c"}, "Pt3": {"Vzz_1e21_V_per_m2": -5.93, "asymmetry": 0.08, "Vzz_axis": "at right angles to c"}}}, "ground_state": {"method": "r²SCAN", "program": "dft", "energy_above_hull_meV_per_atom": 16, "magnetic_order": "ferromagnetic"}, "notes_on_the_results": {"notes": ["By Löwdin's projections in the DFT code, Pt1's d orbitals hold 8.96 electrons, and dxy + dx²−y² − (dxz + dyz)/2 − dz² is 0.00, with z along the axis of Vzz; Pt2's d orbitals hold 8.98 electrons, and dxy + dx²−y² − (dxz + dyz)/2 − dz² is +0.05, with z along the axis of Vzz; Pt3's d orbitals hold 8.97 electrons, and dxy + dx²−y² − (dxz + dyz)/2 − dz² is +0.02, with z along the axis of Vzz. These counts move charge from anions to cations, so they compare only between sites with like neighbours, and to about 0.03 electron. A positive imbalance makes Vzz more positive, but uneven p orbitals, which aren't counted, often outweigh it.", "The gradient at Pt1, Pt2 and Pt3 is what is left of large parts that cancel.", "At Hf and V, a coarser mesh of k-points may change the gradient by up to a quarter, or by 0.04 × 10²¹ V/m² where it is small.", "We haven't compared a gradient at Pt1, Pt2 and Pt3 with measurement, so the known error doesn't cover it."]}, "run_times": {"this_property": ["r²SCAN single point with electric field gradients (8 atoms, 3,150 k-points, spin-polarised): 2.3 min on 16 vCPUs (Intel Xeon).", "r²SCAN single point with electric field gradients on a coarser k-mesh as a check (8 atoms, 1,536 k-points, spin-polarised): 3.0 min on 4 vCPUs (Intel Xeon).", "r²SCAN single point (8 atoms, 784 k-points, spin-polarised): 92 s on 4 vCPUs (AMD EPYC).", "Together these used 54 vCPU-minutes."]}}